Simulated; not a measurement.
{"material": "I4/mmm NbGa₃(001) on I4₁md NbP(001)", "family": "joints between two conductors", "design": {"substrate": "NbP", "film": "NbGa3", "fit": 1}, "method": "One abrupt interface between two stoichiometric slabs in vacuum, at 0 K, with the film strained to the substrate. Indices are on the axes of each space group's standard setting. Each crystal was relaxed beforehand in r²SCAN+rVV10 in VASP. The learned potential PET-MAD ranked its faces and endings, and with D3 chose the arrangement, and but for magnetic metals and some other magnets set the film's thinning and inner displacements and each slab's far face, which DFT holds as they are. On earlier builds of our DFT code (PAW, 480 eV, dipole correction), r²SCAN+rVV10 first relaxed up to 6 Å on each side of the interface, and the same atoms of each slab alone, for up to three pairs of endings. The reported pair is the one that then had the highest work of separation less the cost of its two cuts, which is the potential's less what the bare slabs gain in DFT. The (001) of NbP is cut with its metal outermost. Wherever its bare slab's outer plane isn't yet wholly of P, the method starts that slab again with its outer bilayer slid and turned over, so that each Nb lies over an atom of P in the next bilayer, and each P over one of Nb. The film is then joined to the substrate again. PET-MAD, with D3, tries 48 placings of the two relaxed slabs as rigid bodies, and r²SCAN+rVV10 relaxes the best. That cell ends 0.90 J/m² above the first, so the first is reported. In the reported joined cell, NbP's outer plane is still wholly of Nb. The other bare slab is the search's own, and may not be its lowest.", "check_against_measurements": {"summary": "The works were compared with published values for 30 pairs. The 6 pairs of solid elements, whose values rest on estimated surface energies, were 0.27 J/m² off (root mean square), but the 24 of a metal on a carbide, nitride or boride, mostly measured as liquid drops and then raised by 28% (the median by which the solid metals' calculated surface energies exceed their liquids' measured surface tensions), were 1.3 J/m² too high on average, and their differences hardly beat predicting none (1.15 against 1.26 J/m²). The work functions of 41 faces, nearly all of elements, were 0.31 eV off, and 0.11 eV too low on average. Works between other compounds, and the distance, are unchecked. About a fifth of the library was added after this comparison: most of its magnets, ordered alloys and semimetals, every crystal of over 24 atoms, and those with Pr, Nd or a noble gas.", "properties": {"work of separation": {"bar": "missed, with an error in a change of 1.18 J/m², against a bar of 0.45 and 1.44 for predicting no change", "least_change_taken_as_resolved": "1.45 J/m²"}, "contact potential": {"bar": "missed, with an error in a change of 0.41 eV, against a bar of 0.30 and 0.82 for predicting no change", "least_change_taken_as_resolved": "0.45 eV"}}}, "warnings": ["Nothing tests how far the two crystals would react in time, or whether this interface could be grown. Other faces, endings or oxygen contents can give very different values."], "caution": "Some of these results are doubtful; see the notes after them.", "substrate": {"formula": "NbP", "space_group": "I4_1md", "lattice_lengths_A": [3.334, 3.334, 11.399], "face": "(001)", "cells_in_the_ending": 1, "outer_planes_before_relaxing": "Nb, P at 0.9 Å, Nb at 2.8 Å", "on_the_relaxed_bare_face": "each element's outermost atom lies at a depth of 0.0 Å for P and 0.8 Å for Nb", "bare_work_function_eV": 4.59}, "film": {"formula": "NbGa3", "space_group": "I4/mmm", "lattice_lengths_A": [3.779, 3.779, 8.69], "face": "(001)", "cells_in_the_ending": 1, "outer_planes_before_relaxing": "Ga₂, NbGa at 2.2 Å", "on_the_relaxed_bare_face": "each element's outermost atom lies at a depth of 0.0 Å for Ga and 2.3 Å for Nb", "note": "The lattice lengths are the unstrained crystal's, and the bare levels the strained film's.", "bare_work_function_eV": 4.54}, "fit": "4 cells of NbGa₃(001) on 5 of NbP(001), with [010] along [2-10], in 55.6 Å² and 98 atoms; the film is strained by −1.4% and −1.4% in the plane and +0.7% along its normal", "values": {"work_of_separation_J_per_m2": 2.32, "shortest_distance_across_A": 2.64, "contact_potential_eV": -0.05}, "standard_errors": {}, "definitions": {"work_of_separation_J_per_m2": "The energy to part the interface into two relaxed slabs, with the film still strained.", "shortest_distance_across_A": "The shortest distance between an atom of the substrate and one of the film.", "contact_potential_eV": "The film's work function less the substrate's, on the bare faces that join."}, "search": ["the learned potential PET-MAD, with D3's dispersion, relaxed 32 placings of 2 pairs of endings, and has a work of separation of 3.91 J/m² for this one, against its own bare slabs", "NbP ends, before relaxing and in one cell of its face, in Nb, P at 0.9 Å, Nb at 2.8 Å", "NbGa₃ ends, before relaxing and in one cell of its face, in Ga₂, NbGa at 2.2 Å"], "other_endings": ["ranked 0.11 J/m² behind, before the first pair was started again, was the pair with NbGa₃ ending in NbGa, Ga₂ at 2.2 Å", "only the first pair of endings was started again, so the others' values aren't given"], "bonding": "shortest distance across 2.64 Å (Ga–Nb, the film's atom first); contacts within 1.17 times their covalent radii and 0.7 Å of both atoms' shortest: Ga–Nb 28.8 per nm² at 2.64–3.10 Å", "structure": {"cell_A": [[3.334, 6.669, 0.0], [-6.669, 3.334, 0.0], [0.0, 0.0, 40.32]], "symbols": "P Nb P Nb P Nb P Nb P Nb P Nb P Nb P Nb P Nb P Nb P Nb P Nb P Nb P Nb P Nb P Nb P Nb P Nb P Nb P Nb P Nb P Nb P Nb P Nb P Nb Nb Ga Ga Ga Nb Ga Ga Ga Nb Ga Ga Ga Nb Ga Ga Ga Nb Ga Ga Ga Nb Ga Ga Ga Nb Ga Ga Ga Nb Ga Ga Ga Nb Ga Ga Ga Nb Ga Ga Ga Nb Ga Ga Ga Nb Ga Ga Ga", "substrate_atoms": 50, "positions_from_the_learned_potential_A": [[-1.67, 4.99, 7.22], [0.0, 6.66, 8.11], [-3.33, 4.99, 10.04], [-1.67, 6.66, 11.01], [-3.33, 3.33, 12.9], [-1.67, 5.0, 13.84], [-1.67, 3.33, 15.74], [-0.0, 5.0, 16.68], [-1.68, 5.0, 18.56], [0.0, 6.66, 19.46], [-1.67, 8.33, 7.22], [-3.33, 3.33, 8.11], [-3.33, 8.33, 10.04], [-5.0, 3.33, 11.01], [-3.33, 6.67, 12.9], [-1.67, 8.34, 13.84], [-1.68, 6.67, 15.74], [-0.01, 8.34, 16.68], [-1.67, 8.35, 18.59], [-3.35, 3.35, 19.47], [-5.0, 4.99, 7.22], [-3.33, 6.66, 8.11], [0.0, 1.66, 10.04], [-5.0, 6.66, 11.01], [-6.67, 3.33, 12.9], [-5.0, 5.0, 13.84], [-5.01, 3.34, 15.74], [-3.35, 5.0, 16.68], [-5.02, 5.02, 18.6], [-3.31, 6.69, 19.47], [1.67, 4.99, 7.22], [-3.33, 9.99, 8.11], [0.0, 4.99, 10.04], [1.67, 6.66, 11.01], [0.0, 3.33, 12.9], [1.67, 5.0, 13.84], [1.66, 3.33, 15.74], [-3.34, 8.34, 16.68], [1.67, 4.99, 18.6], [-0.01, 0.01, 19.63], [-1.67, 1.66, 7.22], [0.0, 3.33, 8.11], [0.0, 8.33, 10.04], [-1.67, 3.33, 11.01], [0.0, 6.67, 12.9], [-1.67, 1.67, 13.84], [1.66, 6.67, 15.74], [-0.01, 1.67, 16.69], [-1.68, 1.66, 18.59], [-0.04, 3.33, 19.48], [0.81, 5.86, 32.74], [-0.02, 0.02, 33.1], [-1.69, 0.86, 30.69], [2.48, 5.03, 30.69], [-0.02, 0.03, 28.4], [0.81, 5.86, 28.56], [2.48, 5.03, 26.26], [-1.69, 0.87, 26.26], [0.82, 5.83, 24.12], [-0.02, 0.02, 23.89], [1.48, 7.13, 21.76], [-3.79, 8.19, 21.77], [-0.85, 2.53, 32.74], [1.65, 3.36, 33.1], [-0.02, 4.2, 30.69], [0.81, 1.7, 30.69], [1.65, 3.36, 28.4], [-0.85, 2.53, 28.56], [0.81, 1.7, 26.26], [-0.03, 4.2, 26.25], [-0.88, 2.51, 24.12], [1.65, 3.37, 23.94], [0.2, 4.61, 21.78], [0.45, 1.85, 21.78], [-2.52, 7.53, 32.74], [-3.35, 1.69, 33.1], [-5.02, 2.53, 30.69], [-0.85, 6.7, 30.69], [-3.36, 1.7, 28.4], [-2.52, 7.53, 28.56], [-0.85, 6.69, 26.25], [-5.02, 2.53, 26.26], [-2.48, 7.54, 24.12], [-3.35, 1.7, 23.9], [-4.84, 2.92, 21.77], [-1.28, 6.9, 21.77], [-4.19, 4.19, 32.74], [-1.69, 5.02, 33.1], [-3.36, 5.86, 30.69], [-2.52, 3.36, 30.69], [-1.69, 5.03, 28.4], [-4.19, 4.2, 28.56], [-2.52, 3.38, 26.25], [-3.34, 5.87, 26.25], [-4.21, 4.23, 24.12], [-1.68, 5.02, 23.72], [-3.56, 5.45, 21.79], [-2.07, 3.15, 21.77]], "relaxed_positions_A": [[-1.67, 4.99, 7.22], [0.0, 6.66, 8.11], [-3.33, 4.99, 10.04], [-1.67, 6.66, 11.01], [-3.33, 3.33, 12.9], [-1.67, 5.0, 13.84], [-1.66, 3.33, 15.74], [0.01, 5.0, 16.7], [-1.67, 5.0, 18.59], [0.01, 6.67, 19.48], [-1.67, 8.33, 7.22], [-3.33, 3.33, 8.11], [-3.33, 8.33, 10.04], [-5.0, 3.33, 11.01], [-3.33, 6.67, 12.9], [-1.67, 8.34, 13.84], [-1.67, 6.67, 15.74], [-0.0, 8.34, 16.69], [-1.65, 8.35, 18.6], [-3.35, 3.34, 19.49], [-5.0, 4.99, 7.22], [-3.33, 6.66, 8.11], [0.0, 1.66, 10.04], [-5.0, 6.66, 11.01], [-6.67, 3.33, 12.9], [-5.0, 5.0, 13.84], [-5.0, 3.34, 15.74], [-3.34, 5.0, 16.7], [-5.0, 5.02, 18.62], [-3.29, 6.7, 19.51], [1.67, 4.99, 7.22], [-3.33, 9.99, 8.11], [0.0, 4.99, 10.04], [1.67, 6.66, 11.01], [0.0, 3.33, 12.9], [1.67, 5.0, 13.84], [1.67, 3.33, 15.74], [-3.34, 8.34, 16.7], [1.67, 4.99, 18.62], [-0.0, 0.0, 19.64], [-1.67, 1.66, 7.22], [0.0, 3.33, 8.11], [0.0, 8.33, 10.04], [-1.67, 3.33, 11.01], [0.0, 6.67, 12.9], [-1.67, 1.67, 13.84], [1.67, 6.67, 15.74], [0.0, 1.66, 16.7], [-1.68, 1.66, 18.6], [-0.04, 3.31, 19.51], [0.83, 5.84, 32.81], [-0.01, 0.0, 33.16], [-1.68, 0.84, 30.76], [2.49, 5.01, 30.76], [-0.01, 0.01, 28.47], [0.82, 5.85, 28.63], [2.5, 5.0, 26.32], [-1.68, 0.84, 26.31], [0.84, 5.82, 24.12], [-0.01, 0.01, 23.95], [1.51, 7.15, 21.81], [-3.81, 8.2, 21.82], [-0.84, 2.51, 32.81], [1.66, 3.34, 33.16], [-0.01, 4.18, 30.76], [0.83, 1.68, 30.76], [1.66, 3.34, 28.47], [-0.84, 2.51, 28.63], [0.82, 1.69, 26.32], [-0.01, 4.19, 26.31], [-0.86, 2.5, 24.13], [1.66, 3.35, 23.99], [0.2, 4.61, 21.8], [0.47, 1.82, 21.82], [-2.51, 7.51, 32.81], [-3.34, 1.67, 33.16], [-5.01, 2.51, 30.76], [-0.84, 6.68, 30.76], [-3.34, 1.68, 28.47], [-2.51, 7.51, 28.63], [-0.85, 6.68, 26.31], [-5.0, 2.52, 26.31], [-2.48, 7.52, 24.13], [-3.34, 1.68, 23.98], [-4.85, 2.87, 21.81], [-1.27, 6.89, 21.8], [-4.18, 4.17, 32.81], [-1.67, 5.01, 33.16], [-3.34, 5.85, 30.76], [-2.51, 3.35, 30.76], [-1.68, 5.01, 28.47], [-4.18, 4.18, 28.63], [-2.5, 3.35, 26.31], [-3.34, 5.83, 26.31], [-4.19, 4.2, 24.12], [-1.68, 5.01, 23.87], [-3.55, 5.4, 21.8], [-2.07, 3.12, 21.8]], "largest_force_eV_per_A": 0.004}, "notes_on_the_results": {"warnings": ["Alone, the slab of NbP has rearranged, moving an atom of Nb by 2.0 Å. Its bare levels are that slab's, and the work is measured against it.", "The new slab is one more start, and not a search of the face's reconstructions, and the second joined cell is one more placing. A lower joined cell would have a higher work, and could have another line-up and dipole. The comparison with measurements had each search's own bare slabs and joined cell, so it doesn't test a work that is found this way.", "The pairs of endings were ranked before this one was started again, and another could come first if it were too. The standard errors don't allow for that."]}, "run_times": ["structure search with the learned potential PET-MAD and D3 (98 atoms): 102 s on 16 vCPUs (Intel Xeon).", "r²SCAN+rVV10 relaxation of a slab in our DFT code, 5 runs (48 to 98 atoms): 49 to 478 s each on 16 vCPUs (AMD EPYC, Intel Xeon).", "r²SCAN+rVV10 single point of a slab in our DFT code, 5 runs (48 to 98 atoms): 28 to 184 s each on 16 vCPUs (AMD EPYC, Intel Xeon).", "r²SCAN+rVV10 single point of a slab in our DFT code, 2 runs (98 atoms): 62 to 73 s each on 16 vCPUs (AMD EPYC).", "r²SCAN+rVV10 single point of a slab in our DFT code, 3 runs (48 to 50 atoms): 37 to 91 s each on 8 vCPUs (AMD EPYC, Intel Xeon).", "r²SCAN+rVV10 relaxation of a slab in our DFT code, 2 runs (50 to 98 atoms): 58 to 299 s each on 8 vCPUs (AMD EPYC, Intel Xeon).", "search of a film's placings with the learned potential PET-MAD and D3 (98 atoms): 27 s on 16 vCPUs (Intel Xeon)."]}